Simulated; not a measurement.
{"formula": "Y2Pd6Si", "space_group": "Fm-3m", "property": "electric field gradients and quadrupole couplings", "method": {"name": "r²SCAN", "program": "our DFT code", "known_error": "In our tests on 74 crystals, 83 quadrupole couplings of various elements lay typically 10% from the measured ones, and within 25% four times in five, though small ones can be far off."}, "notes": ["The gradients are for atoms at rest. Vzz is the tensor's principal value of largest size. A coupling is the size of eQVzz/h, for the isotope's tabulated quadrupole moment Q (Stone, IAEA, INDC(NDS)-0833, 2021).", "The gradient at Pd is what is left of large parts that cancel. In our repeats of gradients over 0.3 × 10²¹ V/m² that passed our other checks, our DFT code's and VASP's sizes differed by over a quarter at 3 of 36 sites of Pd and 12 of 55 of Pt."], "values": {"sites": {"Y": {"Vzz_1e21_V_per_m2": 0.0}, "Pd": {"Vzz_1e21_V_per_m2": -5.45, "asymmetry": 0.0, "Vzz_axis": "along ⟨100⟩ (towards a neighbouring Si)", "isotope": "105Pd", "quadrupole_coupling_size_MHz": 87.0, "highest_NQR_line_MHz": 26.1}, "Si": {"Vzz_1e21_V_per_m2": 0.0}}}, "structure": {"cell": {"a": 8.59}, "sites": [["Y", "8c", 0.25, 0.25, 0.25], ["Pd", "24e", 0.2698, 0, 0], ["Si", "4a", 0, 0, 0]], "relaxed_in": "r²SCAN", "starting_structure": "a calculated one from the Alexandria database"}, "ground_state": {"method": "r²SCAN", "program": "our DFT code", "energy_above_hull_meV_per_atom": 51, "magnetic_order": "none"}, "notes_on_the_results": {"notes": ["Among the atoms of Pd, Vzz lies along 3 different directions.", "By Löwdin's projections, Pd's d orbitals hold 9.37 electrons, and dxy + dx²−y² − (dxz + dyz)/2 − dz² is +0.10, with z along the axis of Vzz. These counts move charge from anions to cations, so they compare only between sites with like neighbours, and to about 0.03 electron. A positive imbalance makes Vzz more positive, but uneven p orbitals, which aren't counted, often outweigh it.", "The remaining notes are on the crystal's structure and ground state.", "Another structure of this formula, one built by analogy with a form of Ca₂Pd₆Si, in space group R-3m, lies 29 meV per atom below the crystal."]}, "run_times": {"this_property": ["Our DFT code, r²SCAN single point with electric field gradients, 2 runs (9 atoms): 10 s (11×11×11 k-mesh) and 21 s (14×14×14 k-mesh) on 4 vCPUs (AMD EPYC).", "Our DFT code, r²SCAN single point (9 atoms, 8×8×8 k-mesh): 10 s on 4 vCPUs (AMD EPYC).", "Together these used 2.7 vCPU-minutes."]}}